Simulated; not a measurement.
{"formula": "ZnSnN2", "space_group": "I-42d", "property": "refractive index and optical absorption", "method": {"name": "r²SCAN by independent particles, moved to HSE06's gap, without excitons, local fields, phonons or spin–orbit coupling", "program": "dft", "known_error": "In our tests on 54 crystals with direct gaps over 1.2 eV, it missed the refractive index measured below the gap by 3% on average, while Abbe numbers were about a quarter too high, and absorption near the edge was often only half the measured."}, "notes": ["The onsets share the error of HSE06's gap. In our tests on 150 semiconductors to which it gave 1 to 4 eV, HSE06 missed the measured gap by 0.3 eV on average, and was up to about 1 eV too narrow in ionic ones."], "caution": "Some of these results are doubtful; see the notes after them.", "values": {"refractive_index_at_long_wavelengths": 2.6, "electronic_permittivity": 6.74, "refractive_index_at_589_nm": 2.59, "refractive_index_at_589_nm_by_polarisation": {"across c": 2.6, "along c": 2.59}, "birefringence_at_long_wavelengths": 0.013, "birefringence_at_589_nm": 0.011, "abbe_number": null, "onset_of_direct_absorption_at_1_per_μm_eV": 1.19, "onset_above_band_gap_eV": 0.01, "onset_of_direct_absorption_at_10_per_μm_eV": 2.25, "direct_absorption_at_589_nm_per_μm": 9.2, "efficiency_of_an_ideal_solar_cell_0.5_μm_thick_by_direct_absorption_percent": 32.7}, "structure": {"cell": {"a": 4.746, "c": 9.574}, "sites": [["Zn", "4a", 0, 0, 0], ["Sn", "4b", 0, 0, 0.5], ["N", "8d", 0.2469, 0.25, 0.125]], "relaxed_in": "r²SCAN", "starting_structure": "a calculated one from the Open Quantum Materials Database"}, "ground_state": {"method": "r²SCAN", "program": "dft", "energy_above_hull_meV_per_atom": 8, "magnetic_order": "none"}, "notes_on_the_results": {"notes": ["Every transition is moved up by 0.79 eV, which makes the least direct gap 1.18 eV, as in HSE06. That is also its band gap.", "The transition across r²SCAN's least direct gap, at Γ, is allowed: its Kane energy 2|p|²/m is 7.6 eV, as a mean over polarisations (7.7 across c and 7.5 along c). That is summed over the 3 transitions within about 0.03 eV of the lowest.", "The polarisations' onsets lie close together: their spread, from where one reaches 1 per μm to where all do, is 0.01 eV.", "Up to 8 eV, the mean ε₂, smoothed, has peaks of 4.2 at 5.5 eV and 6.5 at 7.7 eV.", "Light of 589 nm lies above the direct gap, so the index there is the real part of a complex one, which we haven't tested and which can change fast with the wavelength. The mean index doesn't rise from 656 nm to 486, where it is 2.64 and 2.54, so it has no Abbe number.", "Sunlight (AM1.5G) offers 41.1 mA/cm² above the band gap of 1.18 eV, of which a film 500 nm thick on a mirror, with no reflection at its front, absorbs 40.2. With only the radiative loss of a perfect absorber with that gap, a film's efficiency would be 32.7%. That is as uncertain as the absorption near the edge.", "The shift exceeds the gap that it corrects, so the strength of the absorption near the edge is uncertain.", "The remaining notes are on the crystal's structure and ground state.", "The crystal lies 8 meV per atom above another structure of this formula, one from the Materials Project in space group Pna2_1.", "In r²SCAN, a gap as narrow as this crystal's is often half the real one, or less."]}, "run_times": {"this_property": ["HSE06 single point (8 atoms, 147 k-points): 4.7 min on 16 vCPUs (AMD EPYC).", "r²SCAN single point with independent-particle optics, 2 runs (8 atoms, 288 k-points): 9 s (1 k-point for the optics, 10 empty bands) and 2.4 min (25 empty bands) on 4 vCPUs (AMD EPYC).", "Together these used 85 vCPU-minutes."]}}